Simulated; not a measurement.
{"property": "capture of carriers at a defect's level", "host": "orthorhombic Si₂N₂O", "formula": "Si2N2O", "space_group": "Cmc2_1", "defect": "vanadium (V, which isn't a vacancy) on a site of Si", "symbol": "V_Si", "level": "(+1/0)", "series": ["Capture at the levels of V_Si in orthorhombic Si₂N₂O", "Capture at the (+1/0) level of V_Si in orthorhombic Si₂N₂O, alone and with a neighbouring defect", "Capture at the (+1/0) level of defects on a site of Si in orthorhombic Si₂N₂O", "Capture at the (+1/0) level of V on a cation's site, in several hosts"], "method": "Every value is calculated by DFT, and not measured, in our plane-wave PAW DFT code. Each is under its method's name: the screened hybrid HSE06; DD-r²SCAN, which is r²SCAN with a share of 1/ε∞ = 0.311 of unscreened exact exchange; the middle-range hybrid HISS; or plain r²SCAN, whose gap is too narrow. The cell has 160 sites, on r²SCAN's lattice, with one mean-value k-point and smooth cutoffs centred on 510 eV (HSE06 and HISS) and 540 eV (DD-r²SCAN and r²SCAN). Each charge's start came from a search of many sites, shapes and spins in r²SCAN and HSE06. HSE06 relaxed those starts. To find two states that a downhill path joins, one charge's structure is then given the other charge and relaxed. Each method relaxed both states at those spins, and followed each along the line through the minima, with closed shells kept unpolarised. Lower electronic states were searched for at both minima's structures, and not at the other points. The points take a looser SCF tolerance than the default, which moved a test's energy by under 0.2 meV. Where the carrier leaves its orbital on the defect, the difference of the two curves is extended as a straight line. Levels have Kumagai and Oba's correction (Phys. Rev. B 89, 195205), and count from that method's own band edges. The ions beyond the cell are added, as a second vibration that a point charge displaces, to the relaxation energies, Huang–Rhys factors, light, barriers and cross-sections. Cross-sections follow Alkauskas, Yan and Van de Walle (Phys. Rev. B 90, 075202), on each method's anharmonic curves. All take HSE06's electron–phonon coupling with the bands within 26 meV of the edge, uncorrected for the cell's charge, and a point charge's Sommerfeld factor at HSE06's harmonic mean mass. That analysis is by our own code. There is no spin–orbit coupling, dispersion term, vibrational entropy or narrowing of the gap by vibrations.", "lab_check": {"result": "This kind missed most of the marks that were set before it was compared with measurements. Only its levels passed. The figures are HSE06's, mostly for Si, Ge and GaN, and no gate oxide or silicon nitride was checked.", "levels": "Passed in HSE06 and DD-r²SCAN, and missed in the other two. 55 of 57 were found, and missed by 0.13 eV on average (10% of the gap), and by up to 0.67. DD-r²SCAN's missed by 0.13, HISS's by 0.18 and r²SCAN's by 0.28. Differences within a host missed by 0.14 eV, which is 90% of their mean size, though those over 0.2 eV had the right sign in 93% of pairs. The only three in oxides (Ga₂O₃ and ZnO) were all about 0.4 eV too shallow (34 to 71% of their depth). HSE06's gaps of GaN and AlN are 8% too narrow, and the other hybrids' 5 to 16% too wide. Oxides' gaps may be further off.", "relaxation_energies": "Missed. 20 were too large by 0.17 eV on average (53% of the measured mean), as an offset and not a factor, and the other hybrids' were larger still. In GaN about 0.07 eV of that comes from how the measured ones are defined. Changes within a host were good to 28%, and those over 0.1 eV had the right sign in 96% of pairs. Ten phonon energies were 37% too low, largely as they leave out the ions beyond the cell.", "light": "Missed. All 16 energies were too low, by 0.45 eV on average (17%; DD-r²SCAN's missed by 12% and HISS's by 11%) and by up to 1.3 in ZnO, though changes over 0.2 eV within a host all had the right sign. Ten widths in GaN were within 11% on average, but their order was unreliable.", "cross_sections": "Missed badly. 30 of 44 got a value. The 16 that release under three times their relaxation energy were off by a median factor of 10, and by up to 10⁵. The other 14 were off by a median factor of about 6,000, and by up to 10¹⁰ or more, nearly all too low, as were all 7 at attractive centres.", "barriers": "Missed. The cross-sections' own had a value for only 11, which missed by 0.02 eV on average, or as much as their size. Of the 16 classical barriers on the curves, 8 were under 0.1 eV, and the rest were 0.12 to 2.3 eV. So a high barrier or a small cross-section here doesn't show that the real capture is slow."}, "known_error": "A random sample, of 69 levels of 25 defects, was repeated in HSE06 in a cell about twice as large, at one k-point. In gaps over 2 eV the levels moved by 0.3% of the gap on average, the relaxation energies by 1.5% of their mean and the barriers by 5% of theirs. In narrower gaps those were 1.3%, 7% and 27%, the last mostly in a few cases. Cross-sections typically moved under twofold, but at worst by over 10⁵ (in Ge). By the later, fuller set of those repeats, about one in nine distances between the minima, and one in seven Huang–Rhys factors, moved by 10% or more. Searching 26 crossings in all coordinates changed their barriers by about 20% of their mean, and lowered 5 by over 0.1 eV. In a small cell, VASP's HSE06 repeated 172 sums of the two relaxation energies to 0.3% of their mean in the wider gaps, and to 0.5% in the narrower. In one more it ended in another electronic state, and was 55% higher. A barrier that rests on an extended curve is rough. Searching 47 defects again, with three times the random moves, found a state that was over 0.1 eV lower at 5 of their 154 stable charges (3%), all in oxides.", "definitions": "Q is the mass-weighted distance along the straight line from the higher charge's minimum (x = 0) to the lower's (x = 1). A charge's relaxation energy is its energy at the other's structure above its own minimum. Its phonon energy is from the cell's curvature along Q about that minimum, and its Huang–Rhys factor counts the phonons in its relaxation. A barrier on the curves is the least classical energy at which the two states meet, with the carrier at its band's edge. Tunnelling or a crossing off the line can make a real activation energy far lower, and a repulsive centre's field adds to it. Marcus's is (released − λ)²/4λ, for the mean relaxation energy λ, where the two are within twofold. A capture is inverted if it releases more than the final charge's relaxation energy. Light's energies are vertical ones, between the level and that band's edge. They're given where they lie in the gap and both charges keep the carrier on the defect, and don't show that it glows. A width is at half height, for a Gaussian. It takes one vibration along the line for all those in the cell, and so is narrower than they would give wherever soft and stiff ones both take part. A cross-section is for direct capture by many phonons alone, into one final structure, and is the coefficient over √(3kT/m), with the density-of-states mass. It leaves out capture through excited or hydrogen-like states, other vibrations, Auger capture and light, so a real one can be far larger. The carrier is taken to be in its band, though many oxides trap holes by themselves. A host's atom between the sites, with an empty site beside it, has sometimes just swung aside by about 1 Å, with its bonds whole. A small v is a vacancy.", "band_gap_eV": {"HSE06": 6.6, "DD-r²SCAN": 8.05, "HISS": 7.43, "r²SCAN": 5.63}, "level_above_valence_band_eV": {"HSE06": 1.61, "DD-r²SCAN": 2.07, "HISS": 1.66, "r²SCAN": 1.39}, "distance_between_the_minima_u½Å": {"HSE06": 1.37, "DD-r²SCAN": 1.34, "HISS": 1.34, "r²SCAN": 1.36}, "longest_move_of_an_atom_Å": {"HSE06": 0.17, "DD-r²SCAN": 0.16, "HISS": 0.16, "r²SCAN": 0.17}, "part_of_each_relaxation_energy_from_ions_beyond_the_cell_eV": 0.24, "states": [{"charge": 1, "net_spin_μB": 0, "structure_in_HSE06": "One V lies on a 4-fold site of Si, with 1 O at 1.71 Å and 3 N at 1.76 to 1.78 Å.", "relaxation_energy_eV": {"HSE06": 0.89, "DD-r²SCAN": 0.96, "HISS": 0.97, "r²SCAN": 0.81}, "phonon_energy_meV": {"HSE06": 55, "DD-r²SCAN": 59, "HISS": 59, "r²SCAN": 52}, "Huang_Rhys_factor": {"HSE06": 14.0, "DD-r²SCAN": 14.0, "HISS": 14.0, "r²SCAN": 13.0}}, {"charge": 0, "net_spin_μB": 1, "structure_in_HSE06": "One V lies on a 4-fold site of Si, with 1 O at 1.75 Å and 3 N at 1.84 to 1.85 Å.", "relaxation_energy_eV": {"HSE06": 0.91, "DD-r²SCAN": 0.98, "HISS": 0.99, "r²SCAN": 0.84}, "phonon_energy_meV": {"HSE06": 54, "DD-r²SCAN": 58, "HISS": 59, "r²SCAN": 52}, "Huang_Rhys_factor": {"HSE06": 14.0, "DD-r²SCAN": 15.0, "HISS": 15.0, "r²SCAN": 13.0}}], "electron_capture": {"reaction": "V_Si(+1) + e⁻ → V_Si(0)", "centre": "attractive", "energy_released_eV": {"HSE06": 4.98, "DD-r²SCAN": 5.97, "HISS": 5.77, "r²SCAN": 4.24}, "barrier_on_the_curves_eV": {"HSE06": "over 2.5", "DD-r²SCAN": "over 2.5", "HISS": "over 2.5", "r²SCAN": "over 2.5"}, "Marcus's_barrier_eV": {"HSE06": "over 2.5", "DD-r²SCAN": "over 2.5", "HISS": "over 2.5", "r²SCAN": "over 2.5"}, "emitted_light_eV": {"HSE06": 4.07, "DD-r²SCAN": 4.99, "HISS": 4.78, "r²SCAN": 3.4}, "its_width_at_0_K_eV": {"HSE06": 0.62, "DD-r²SCAN": 0.65, "HISS": 0.65, "r²SCAN": 0.59}, "absorbed_light_that_frees_the_carrier_eV": {"HSE06": 5.87, "DD-r²SCAN": 6.93, "HISS": 6.74, "r²SCAN": 5.05}, "doubts_on_the_cross_section": "In HSE06 the capture releases over three times its relaxation energy, where one vibration gives far too little, and other routes usually take over. An attractive centre often captures much faster through its hydrogen-like states.", "direct_multiphonon_cross_section_at_300_K_cm²": {"HSE06": "under 1e-24", "DD-r²SCAN": "under 1e-24", "HISS": "under 1e-24", "r²SCAN": "under 1e-24"}, "in_HSE06": {"coupling_eV_per_u½Å": 0.0039, "coupling_taken_at": "V_Si(0)", "Sommerfeld_factor_at_300_K": 18.0}}, "hole_capture": {"reaction": "V_Si(0) + h⁺ → V_Si(+1)", "centre": "neutral", "energy_released_eV": {"HSE06": 1.61, "DD-r²SCAN": 2.07, "HISS": 1.66, "r²SCAN": 1.39}, "Marcus's_barrier_eV": {"HSE06": 0.14, "DD-r²SCAN": 0.31, "HISS": 0.12, "r²SCAN": 0.1}, "emitted_light_eV": {"HSE06": 0.72, "DD-r²SCAN": 1.11, "HISS": 0.69, "r²SCAN": 0.58}, "its_width_at_0_K_eV": {"DD-r²SCAN": 0.63}, "absorbed_light_that_frees_the_carrier_eV": {"HSE06": 2.53, "DD-r²SCAN": 3.06, "HISS": 2.65, "r²SCAN": 2.23}, "doubts_on_the_cross_section": "With the coupling at V_Si(0) instead, HSE06 gives 2.5e-17 cm².", "direct_multiphonon_cross_section_at_300_K_cm²": {"HSE06": 1.1e-19, "DD-r²SCAN": 5.9e-21, "HISS": 1.6e-19, "r²SCAN": 2.5e-19}, "its_range_among_the_hybrids_in_decades": 1.4, "in_HSE06": {"coupling_eV_per_u½Å": 0.0005, "coupling_taken_at": "V_Si(+1)", "Sommerfeld_factor_at_300_K": 1.0, "coefficient_at_300_K_cm³_per_s": 8.6e-13, "cross_section_cm²": {"150 K": 1.2e-19, "450 K": 1.3e-19}, "its_activation_energy_near_300_K_eV": 0.0}}, "agreement_between_methods": {"the_level_lies": {"in the gap's lower half": "HSE06, DD-r²SCAN, HISS and r²SCAN"}, "the_lower_barrier_on_the_curves_is": {"the hole's": "HSE06, DD-r²SCAN, HISS and r²SCAN"}, "the_electron's_capture_is": {"inverted": "HSE06, DD-r²SCAN, HISS and r²SCAN"}, "the_hole's_capture_is": {"inverted": "HSE06, DD-r²SCAN, HISS and r²SCAN"}, "range_of_λ_among_the_hybrids_as_percent_of_its_mean": 8}, "atoms_in_HSE06": {"orbital_that_takes_the_carrier": "By Löwdin's projections at x = 0.5 and one k-point, which can make like atoms differ, it has 77% on V1 (mostly d) and 5% on N3 (mostly p), and 0% on the half of the atoms that is furthest from the defect.", "bonds_and_near_distances_that_change_most_Å_from_+1_to_0": ["N1–V1 1.758 → 1.838", "N2–V1 1.775 → 1.847", "N3–V1 1.777 → 1.843", "N1–Si2 1.769 → 1.716", "Si3–N2 1.760 → 1.713", "N1–Si1 1.762 → 1.716"], "columns": "atom | place at x = 0, in Å from the defect's middle | move to x = 1, in Å | moments at x = 0 and 1, in μB | Bader charges likewise", "nearest_atoms": ["V1 | 0.00 0.00 0.00 | 0.06 -0.04 0.03 | 0.00 0.91 | 2.19 2.06", "O1 | 1.66 -0.32 0.26 | 0.08 -0.15 -0.01 | 0.00 0.01 | -1.33 -1.43", "N1 | -0.40 0.19 -1.70 | 0.04 0.00 -0.04 | 0.00 0.01 | -1.90 -2.07", "N2 | -0.40 1.54 0.78 | 0.01 0.04 0.00 | 0.00 0.01 | -1.92 -2.09", "N3 | -0.96 -1.26 0.80 | -0.09 -0.02 0.02 | 0.00 0.01 | -1.95 -2.11", "Si1 | -1.33 -1.11 -2.45 | 0.03 0.03 0.02 | 0.00 0.01 | 3.23 3.23", "Si2 | 0.03 1.73 -2.45 | -0.01 -0.03 0.01 | 0.00 0.01 | 3.23 3.24", "Si3 | -1.32 2.82 -0.01 | 0.01 -0.02 0.01 | 0.00 0.01 | 3.23 3.24", "O2 | -2.88 -3.07 0.24 | -0.03 -0.08 -0.03 | 0.00 0.00 | -1.69 -1.69"]}, "curves_in_HSE06": {"columns": "x | Q in u½Å | the cell's energy in eV above its own minimum, of V_Si(+1) | of V_Si(0). Brackets mark a point that the curve leaves out, as one charge's electrons are changing their state there or before it, and a dash one that wasn't obtained.", "points": ["-1.92 | -2.63 | 2.604 | 5.811", "-1.42 | -1.94 | 1.405 | 3.975", "-0.94 | -1.28 | 0.605 | 2.541", "-0.46 | -0.63 | 0.144 | 1.437", "0.00 | 0.00 | 0.000 | 0.671", "0.25 | 0.34 | 0.042 | 0.376", "0.50 | 0.68 | 0.165 | 0.167", "0.75 | 1.03 | 0.368 | 0.042", "1.00 | 1.37 | 0.648 | 0.000", "1.46 | 2.00 | 1.357 | 0.138", "1.96 | 2.68 | 2.395 | 0.596", "2.47 | 3.38 | 3.734 | 1.395", "3.02 | 4.13 | 5.404 | 2.594"]}, "host_crystal": {"primitive_cell_Å": ["0.0000 0.0000 4.8559", "4.4423 2.7505 0.0000", "-4.4423 2.7505 0.0000"], "supercell_matrix": [[-2, 2, 1], [-2, -2, -1], [0, -2, 1]], "nearest_image_Å": 13.5, "means_over_directions_in_r²SCAN": {"optical_permittivity": 3.21, "static_permittivity": 5.98, "mean_longitudinal_optical_phonon_meV": 130}, "masses_of_one_band_and_valley_in_HSE06": {"electron": {"density_of_states": 0.46, "harmonic_mean": 0.46}, "hole": {"density_of_states": 2.3, "harmonic_mean": 2.3}}}, "run_times": ["HSE06 relaxation and search for lower electronic states in our DFT code, 3 runs (160 atoms): 18 to 24 s each on one H100.", "HSE06 in our DFT code: both charges' relaxations, the points of both curves, and the searches for lower electronic states (160 atoms): 164 s on one H100.", "HSE06 relaxation of the perfect supercell, and band edges in the primitive cell, in our DFT code (160 atoms): 15 s on one H200.", "HSE06 electron–phonon couplings with the band edges in our DFT code (160 atoms): 126 s on one H100.", "DD-r²SCAN in our DFT code: both charges' relaxations, the points of both curves, and the searches for lower electronic states (160 atoms): 229 s on one H100.", "DD-r²SCAN relaxation of the perfect supercell, and band edges in the primitive cell, in our DFT code (160 atoms): 26 s on one H200.", "HISS in our DFT code: both charges' relaxations, the points of both curves, and the searches for lower electronic states (160 atoms): 238 s on one H100.", "HISS relaxation of the perfect supercell, and band edges in the primitive cell, in our DFT code (160 atoms): 36 s on one H200.", "r²SCAN in our DFT code: both charges' relaxations, the points of both curves, and the searches for lower electronic states (160 atoms): 715 s on 32 vCPUs (AMD EPYC 9755).", "r²SCAN relaxation of the perfect supercell, and band edges in the primitive cell, in our DFT code (160 atoms): 18 s on 32 vCPUs (AMD EPYC)."]}